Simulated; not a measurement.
{"formula": "Li2CeMnS4", "space_group": "Imma", "property": "relaxed structure and formation energy", "method": {"name": "r²SCAN", "program": "dft", "known_error": "On compounds other than oxides and halides in our tests, it missed measured formation enthalpies by 0.06 eV per atom and volumes by 1.6% on average. Its competing phases and elements may have used any of our builds. Put on one zero, their energies agreed within 0.13 meV per atom in nine of ten, but about one magnetic run in fifty ended in another state."}, "notes": ["A learned potential took the relaxation's first steps, and DFT finished it. No distortion of lower symmetry was looked for, except any that an order of spins or orbitals brings, so the crystal may be unstable against one.", "The hull is built from a list of measured and predicted phases of these elements, in the same method. Most of those were relaxed by a learned potential and then loosely by DFT, which in a few left the potential's cell as it was.", "In our tests the cohesive energies of 22 transition metals missed by 0.4 eV per atom on average, and a compound carries its elements' errors in proportion.", "A label such as Li1 counts that element's sites, in the structure's order.", "The formation energy is relative to bcc Li, fcc Ce, antiferromagnetic δ-Mn (lower in r²SCAN than its usual form) and orthorhombic S₈.", "Our list of phases has no other structure of this formula, so none was compared.", "r²SCAN leaves the 4f electron of trivalent Ce at the Fermi level, which can make an insulator a metal. A partly filled 4f shell has several states in r²SCAN, and a calculation can end in one that is up to 0.1 eV per atom above the lowest.", "Its gap is called direct or indirect in the zone of the magnetic cell, which is twice as large as the crystal's primitive cell and folds its bands.", "r²SCAN can choose the wrong magnetic order, or give one to a crystal that really has none."], "caution": "Some of these results are doubtful; see the notes after them.", "structure": {"cell": {"a": 7.46, "b": 7.864, "c": 10.53}, "sites": [["Li", "4a", 0, 0, 0], ["Li", "4c", 0.25, 0.25, 0.25], ["Ce", "4b", 0, 0, 0.5], ["Mn", "4d", 0.25, 0.25, 0.75], ["S", "8h", 0, 0.0182, 0.7533], ["S", "8i", 0.2459, 0.25, 0.0006]], "relaxed_in": "r²SCAN", "before_relaxation": {"source": "a calculated one from the Alexandria database", "space_group": "Imma", "cell": {"a": 7.404, "b": 7.868, "c": 10.547}, "sites": [["Li", "4a", 0, 0, 0], ["Li", "4c", 0.25, 0.25, 0.25], ["Ce", "4b", 0, 0, 0.5], ["Mn", "4d", 0.25, 0.25, 0.75], ["S", "8h", 0, 0.0241, 0.7556], ["S", "8i", 0.2431, 0.25, 0.0012]]}}, "values": {"formation_energy_eV_per_atom": -1.595, "energy_above_hull_meV_per_atom": 37, "cohesive_energy_eV_per_atom": 4.37, "band_gap_eV": 0.28, "gap_is_direct": true, "least_direct_gap_eV": 0.28, "density_g_per_cm3": 3.63, "volume_Å3_per_atom": 19.31, "magnetic_order": "antiferromagnetic", "kind_of_order_is_decided_in_this_method": true, "net_moment_μB_per_formula_unit": 0.0, "dimensions_of_bonding": 3, "is_polar": false, "nearest_neighbours_Å": {"Li–S": 2.6, "Mn–S": 2.61, "Ce–S": 2.67}, "neighbours": {"Li1": "6 S (2 at 2.60 and 4 at 2.69 Å) [LiS₆ octahedron, angles 86 to 94°]", "Li2": "6 S (2 at 2.63 and 4 at 2.82 Å) [LiS₆ octahedron, angles 83 to 97°]", "Ce": "6 S (2 at 2.67 and 4 at 2.73 Å) [CeS₆ octahedron]", "Mn": "6 S (4 at 2.61 and 2 at 2.64 Å) [MnS₆ octahedron]", "S1": "3 Li (1 at 2.60 and 2 at 2.82 Å), 2 Mn at 2.61 Å and 1 Ce at 2.67 Å", "S2": "3 Li (1 at 2.63 and 2 at 2.69 Å), 1 Mn at 2.64 Å and 2 Ce at 2.73 Å"}, "shortest_distances_of_other_pairs_Å": {"Li–Li": 3.73, "Li–Ce": 3.73, "Mn–Mn": 3.73, "Li–Mn": 3.78, "Ce–Mn": 3.78, "Ce–Ce": 3.93}, "lowest_mixture_of_other_formulas": [{"formula": "Ce3S5", "space_group": "Pnma", "share_of_atoms": 0.333, "formation_energy_eV_per_atom": -2.314, "structure_is_by_analogy": true}, {"formula": "LiMnS2", "space_group": "Pnnm", "share_of_atoms": 0.333, "formation_energy_eV_per_atom": -1.166, "structure_is_from": "our own calculations"}, {"formula": "Li2S", "space_group": "Fm-3m", "share_of_atoms": 0.25, "formation_energy_eV_per_atom": -1.511, "structure_is_from": "the Materials Project"}, {"formula": "MnS", "space_group": "F-43m", "share_of_atoms": 0.083, "formation_energy_eV_per_atom": -1.12, "structure_is_from": "the Materials Project"}], "energy_above_that_mixture_meV_per_atom": 37}, "notes_on_the_results": {"notes": ["Through its 6 S, Li1 shares edges with 6 Li, 2 Ce and 4 Mn, and corners with 6 Ce. Through its 6 S, Li2 shares edges with 6 Li, 4 Ce and 2 Mn, and corners with 6 Mn. Through its 6 S, Ce shares edges with 6 Li, 2 Ce and 4 Mn, and corners with 6 Li. Through its 6 S, Mn shares edges with 6 Li, 4 Ce and 2 Mn, and corners with 6 Li.", "The MnS in the mixture lies 45 meV per atom below its usual form, which is in space group Fm-3m (COD 9008675).", "Calculated moments can open a gap as narrow as this crystal's in one that is really a metal, as r²SCAN's do in TaSe₂, though a real gap may also be wider.", "Its Ce comes out tetravalent, with no moment, which is doubtful in a compound without N, O, F or Cl: in our tests Ce was trivalent in all 30 such compounds that had a gap and a measured structure, though most of their formulas ask for that. So the real crystal, if it exists, may have moments on Ce, and then a narrower gap or none, whatever the method's usual error."]}, "run_times": {"relaxation_and_ground_state": ["The learned potential PET-OMat, first guess at the structure, which DFT may not use (16 atoms): 7 s on 4 vCPUs (Intel Xeon).", "r²SCAN single point, 5 runs (16 atoms, spin-polarised): from 17 s (48 k-points, light settings) to 35 s (45 k-points) on 4 vCPUs (Intel Xeon), summing to 2.2 min.", "r²SCAN single point, 8 runs (spin-polarised): from 14 s (16 atoms, 5×5×5 k-mesh) to 45 s (32 atoms, 64 k-points) on 16 vCPUs (Intel Xeon), summing to 3.1 min.", "r²SCAN relaxation, 2 runs (spin-polarised): 26 s (16 atoms, 4×4×4 k-mesh, 6 steps) and 26 s (32 atoms, 64 k-points, 4 steps) on 16 vCPUs.", "r²SCAN single point with band energies, 2 runs (32 atoms, 64 k-points, spin-polarised): 53 s (bands at 4 k-points) and 2.0 min (bands at 72 k-points) on 16 vCPUs (Intel Xeon).", "Together these used 2.0 vCPU-hours."]}}